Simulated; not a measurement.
{"material": "amorphous Mg₃₉Al₃₅Si₂₆ oxide", "nominal_atomic_percent": {"Al": 14.37, "Mg": 16.02, "O": 58.93, "Si": 10.68}, "how_its_cells_were_made": "The learned potential PET-MAD-S 1.6 cooled 6 melts of about 98 atoms (starting temperature 3500 to 4200 K) at 77 to 92 K/ps, with its pressure corrected to DFT's, to 45% of their starting temperature, and then to 300 K in a few ps. VASP, in r²SCAN+rVV10 without spin, then relaxed each glass's atoms and volume at 0 K. Springs kept the hot anions from pairing. So fast a quench leaves more disorder than a real glass has, and the composition may really crystallise or unmix.", "cell": "Number 6 of 6. One cell's values scatter about the glass's.", "atoms_in_the_cell": {"Al": 14, "Mg": 15, "O": 56, "Si": 10}, "structure": {"method": "A learned potential's quench, last relaxed in r²SCAN+rVV10 by our DFT code.", "cubic_cell_side_angstrom": 10.447, "positions_angstrom": {"Al": [[7.68, 3.23, 4.67], [5.7, 9.25, 9.25], [1.2, 5.33, 0.8], [2.83, 4.35, 8.8], [0.16, 8.11, 10.05], [5.73, 0.54, 4.1], [1.28, 2.34, 1.65], [6.81, 3.76, 7.44], [7.1, 8.03, 4.23], [8.15, 10.02, 0.36], [0.0, 10.17, 2.14], [10.1, 4.65, 8.72], [5.96, 0.96, 6.93], [10.11, 8.65, 5.01]], "Mg": [[9.44, 7.35, 2.14], [5.3, 9.32, 1.92], [9.01, 1.64, 7.23], [2.61, 1.21, 3.95], [0.48, 7.08, 7.37], [1.19, 6.18, 4.29], [3.53, 10.0, 6.76], [7.55, 4.33, 10.34], [8.36, 9.07, 7.22], [2.33, 1.38, 9.43], [7.41, 2.51, 2.06], [5.26, 2.09, 9.6], [2.72, 9.17, 0.41], [3.85, 7.03, 5.44], [0.96, 3.64, 6.23]], "O": [[2.75, 5.85, 1.29], [3.51, 8.03, 7.04], [3.5, 2.61, 4.87], [8.68, 2.83, 0.6], [0.83, 7.5, 5.57], [10.22, 9.79, 6.44], [6.63, 5.44, 7.1], [0.99, 1.03, 2.77], [4.15, 8.43, 9.53], [0.69, 1.8, 0.07], [4.37, 0.57, 2.9], [8.75, 8.31, 0.3], [5.17, 0.3, 8.38], [7.54, 7.12, 2.73], [2.75, 3.78, 7.09], [1.98, 0.26, 7.89], [2.98, 6.68, 3.78], [9.52, 7.84, 8.56], [0.79, 9.4, 0.66], [3.64, 8.34, 1.86], [9.66, 2.93, 8.68], [7.56, 0.39, 6.97], [8.41, 8.25, 5.36], [7.07, 4.55, 1.75], [9.01, 3.27, 3.51], [6.39, 9.77, 0.34], [5.15, 6.33, 2.28], [6.71, 3.21, 9.04], [6.91, 6.57, 0.21], [2.98, 2.57, 1.97], [8.02, 3.08, 6.37], [10.23, 8.84, 3.27], [5.03, 0.22, 5.66], [0.94, 4.18, 4.42], [1.68, 7.78, 8.99], [0.56, 3.96, 1.84], [6.76, 1.92, 3.92], [8.84, 0.29, 1.75], [6.88, 4.76, 4.54], [5.35, 2.77, 6.8], [3.51, 0.52, 0.41], [1.22, 4.6, 9.63], [0.15, 6.68, 0.66], [0.24, 5.17, 7.2], [8.7, 5.61, 9.31], [5.59, 2.06, 1.1], [3.51, 2.91, 9.46], [3.56, 5.91, 8.67], [7.04, 8.21, 8.62], [4.49, 5.05, 5.69], [2.12, 10.43, 5.38], [6.37, 9.45, 3.54], [10.01, 5.87, 3.23], [0.36, 1.82, 6.43], [5.83, 7.15, 5.14], [8.91, 0.57, 9.5]], "Si": [[10.23, 4.29, 3.3], [3.59, 6.77, 2.29], [9.56, 1.99, 10.03], [3.25, 7.47, 8.55], [6.08, 5.6, 5.61], [4.0, 3.49, 6.06], [6.66, 6.09, 1.79], [8.08, 7.22, 9.55], [1.06, 0.38, 6.54], [4.14, 1.54, 1.56]]}}, "density": {"method": "The volume that VASP's r²SCAN+rVV10 gave after the learned potential's quench.", "known_error": "It was 4% from the measured density (root mean square) in 45 oxide glasses and dense films.", "g_per_cm3": 2.8}, "thermal_conductivity": {"method": "Calculated by the harmonic theory of Allen and Feldman, in r²SCAN+rVV10 without spin, by our plane-wave PAW DFT code. That relaxed the cell's atoms again at its volume, to 0.003 eV/Å, and found its force constants by perturbation theory, at 500 eV and Γ. They were interpolated to 4×4×4 wavevectors, with the long-ranged forces of the Born charges. A mode's diffusivity sums its couplings to the others by the heat flux, and we gave that sum's delta function a Gaussian's standard deviation of 1.5 meV, which is four spacings of the lower half of the modes. The modes have Bose–Einstein statistics, and the structure is frozen at every temperature. Anharmonicity, the long free paths of sound waves, any electrons' heat and a film's interfaces are left out.", "known_error": "It usually reads low, and it failed its check on films. For about 55 bulk oxide glasses at room temperature, it gave a median 0.8 of the measured value, and 0.65 to 1.1 for eight in ten. About a quarter of those were measured as diffusivities, which we multiplied by our own heat capacities. For 19 oxide and nitride films the median was 0.8 too, but that range was 0.5 to 1.6, and it predicted the changes between one laboratory's films no better than assuming none. In–Zn and In–Ga–Zn oxides read 0.45 to 0.75, and no oxide of Hf or Zr could be checked. Other temperatures are nearly unchecked, and the cold values can be much lower still, as Si₃N₄'s was at 100 K.", "at_300_k_w_per_m_k": 1.29, "along_x_y_and_z_at_300_k_w_per_m_k": [1.3, 1.24, 1.32], "by_temperature_w_per_m_k": {"100 K": 0.578, "150 K": 0.858, "200 K": 1.05, "250 K": 1.19, "300 K": 1.29, "400 K": 1.41, "500 K": 1.48, "600 K": 1.52}}, "dielectric_response": {"method": "Perturbation theory in r²SCAN+rVV10 by our DFT code, on a shifted 2×2×2 mesh, with the ions' part from the harmonic modes at Γ. One soft mode can dominate that part in a cell.", "known_error": "These weren't themselves checked against measurements. In 356 oxide cells both constants were a median 2% above those of a method in VASP, whose static constant erred by about 25% against measured oxides. That one was 1.6 to 1.8 times too high for five of nine films with much La or Zr, and only 0.4 to 0.6 of the four highest measured constants, those of Nb₂O₅, SrTa₂O₆, LaLuO₃ and a bismuth borate.", "electronic_dielectric_constant": 2.59, "static_dielectric_constant": 6.8, "mean_born_charges_e": {"Al": 2.61, "Mg": 1.99, "O": -1.73, "Si": 3.06}}, "run_times": ["r²SCAN+rVV10 relaxation, perturbation theory with a field and Allen–Feldman sums in our DFT code (95 atoms): 406 s on 16 vCPUs (AMD EPYC)."]}